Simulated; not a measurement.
{"formula": "K2UI8", "space_group": "C2/m", "property": "electric field gradients and quadrupole couplings", "method": {"name": "r²SCAN+rVV10", "program": "dft", "known_error": "In our tests on 74 crystals, none a known magnet or with a U, 83 quadrupole couplings lay typically 10% from the measured ones, but small ones can be far off, and in four salts with nearly degenerate d orbitals Fe's Mössbauer splittings were mostly 1.6 to 3 times too large."}, "notes": ["The gradients are for atoms at rest. Vzz is the tensor's principal value of largest size. A coupling is the size of eQVzz/h, for the isotope's tabulated quadrupole moment Q (Stone, IAEA, INDC(NDS)-0833, 2021). A site's number counts its element's sites in the structure's order.", "Spin–orbit coupling is left out, which can move the gradients at and beside U and I. In our tests it moved some heavy elements' by next to nothing, and Bi's in Bi₂Se₃ by over half.", "The gradients are those of the magnetic state, whose order, uneven filling of the orbitals or slight distortion can give a site a gradient or an asymmetry that the structure's symmetry forbids. Where it makes a site's atoms differ, the largest is given. An NQR line leaves out the hyperfine field of that order, which would split it.", "The remaining notes are on the crystal's structure and ground state.", "A partly filled 5f shell has several states in r²SCAN, and a calculation can end in one that is up to 0.1 eV per atom above the lowest, with another gap and another ranking of the magnetic orders.", "The ground state's moments on uranium are the spins alone, without the orbital moments that spin–orbit coupling brings. The real moments on uranium, and their order, may be quite different, or they may vanish.", "r²SCAN puts the filled 5f levels of uranium too high and the empty ones too low, so the real gap may be much wider than r²SCAN's, as it was by 1.5 to 2 eV in our tests of three dioxides.", "With spin–orbit coupling a gap in r²SCAN+rVV10 is usually too narrow, so it needn't be nearer the real one than the gap without.", "r²SCAN+rVV10 can choose the wrong magnetic order, or give one to a crystal that really has none."], "caution": "Some of these results are doubtful; see the notes after them.", "values": {"sites": {"K": {"Vzz_1e21_V_per_m2": 0.99, "asymmetry": 0.18, "isotope": "39K", "quadrupole_coupling_size_MHz": 1.45, "highest_NQR_line_MHz": 0.728}, "U": {"Vzz_1e21_V_per_m2": null}, "I1": {"Vzz_1e21_V_per_m2": -21.2, "asymmetry": 0.99, "isotope": "127I", "quadrupole_coupling_size_MHz": 353, "highest_NQR_line_MHz": 93.6}, "I2": {"Vzz_1e21_V_per_m2": 119, "asymmetry": 0.14, "Vzz_axis": "towards a neighbouring I", "isotope": "127I", "quadrupole_coupling_size_MHz": 1978, "highest_NQR_line_MHz": 591}, "I3": {"Vzz_1e21_V_per_m2": 13.3, "asymmetry": 0.2, "Vzz_axis": "towards a neighbouring U", "isotope": "127I", "quadrupole_coupling_size_MHz": 220, "highest_NQR_line_MHz": 65.6}}}, "structure": {"cell": {"a": 15.123, "b": 10.613, "c": 7.549, "beta": 118.47}, "sites": [["K", "4i", 0.3036, 0, 0.6455], ["U", "2a", 0, 0, 0], ["I", "4i", 0.1796, 0, 0.9213], ["I", "4i", 0.4069, 0, 0.3212], ["I", "8j", 0.0971, 0.1957, 0.32]], "relaxed_in": "r²SCAN+rVV10", "starting_structure": "a calculated one from the Alexandria database"}, "ground_state": {"method": "r²SCAN+rVV10", "program": "dft", "energy_above_hull_meV_per_atom": 68, "magnetic_order": "antiferromagnetic"}, "notes_on_the_results": {"notes": ["In 10²¹ V/m², Vzz comes out as −3.55 (asymmetry 0.82) at U. That isn't given as a value, since the f shell may be partly filled, and this calculation can't be relied on for which of its orbitals are filled.", "By Löwdin's projections, I1's p orbital along the axis of Vzz holds 1.88 electrons, and the two across it 1.72 each on average; I2's p orbital along the axis of Vzz holds 1.19 electrons, and the two across it 1.97 each on average; I3's p orbital along the axis of Vzz holds 1.68 electrons, and the two across it 1.83 each on average. These counts move charge from anions to cations, so they compare only between sites with like neighbours, and to about 0.03 electron. In our tests such counts followed large changes of a gradient, but not always those of about 10%.", "Where the asymmetry is near 1, Vzz's sign and axis say little.", "The remaining notes are on the crystal's structure and ground state.", "The ground state's band edges weren't searched for again with spin–orbit coupling, so its gap with that may be too wide."]}, "run_times": {"this_property": ["r²SCAN+rVV10 single point with electric field gradients (22 atoms, 40 k-points, spin-polarised): 93 min on 16 vCPUs (Intel Xeon).", "r²SCAN+rVV10 single point (22 atoms, 40 k-points, spin-polarised): 87 min on 16 vCPUs (Intel Xeon).", "Together these used 48 vCPU-hours."]}}